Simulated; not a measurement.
{"formula": "Ca2LaTaN4", "space_group": "Pmn2_1", "property": "Pockels effect", "method": {"name": "r²SCAN perturbation theory for χ⁽²⁾, the Raman tensors, the Born charges and the vibrations at Γ, in a clamped cell at 0 K and at low optical frequency", "program": "The DFT code, with our own scripts for combining those by Veithen, Gonze and Ghosez's formula", "known_error": "In our tests on ten bulk crystals with gaps over 1.5 eV in r²SCAN, a main entry was typically 16% from the measured one and 0.6 to 1.3 times it, but three or four times off against films of AlN and GaN, and other entries were rougher."}, "notes": ["r is in Voigt's notation, with x, y and z along a, b and c. Symmetry gives the entries that aren't listed, and all change sign in the inverted crystal.", "Each largest value is over all polarisations of the light and directions of the field. The field's sense, which isn't given, is the one that makes r positive, and its parts' signs follow that.", "A field E changes the refractive index n by −n³rE/2.", "The values leave out spin–orbit coupling.", "The remaining notes are on the crystal's structure and ground state.", "The gap in r²SCAN is typically 20 to 30% too narrow, by our tests."], "structure": {"cell": {"a": 7.709, "b": 6.746, "c": 5.414}, "sites": [["Ca", "4b", 0.2468, 0.1661, 0], ["La", "2a", 0, 0.3498, 0.4983], ["Ta", "2a", 0, 0.6813, 0.0288], ["N", "2a", 0, 0.3929, 0.9641], ["N", "2a", 0, 0.6822, 0.3834], ["N", "4b", 0.2187, 0.8173, 0.9446]], "relaxed_in": "r²SCAN", "starting_structure": "a calculated one from the Alexandria database"}, "values": {"largest_r_pm_per_V": 4.88, "largest_n3r_pm_per_V": 62.3, "largest_n3r_over_the_permittivity_along_the_field_pm_per_V": 3.79, "of_the_largest_r": {"light_polarised": "along c", "field": "along c", "electrons_part_pm_per_V": 1.67, "ions_part_pm_per_V": 3.2, "clamped_permittivity_along_the_field": 16.5, "vibrations_that_give_most": [{"frequency_cm-1": 149, "part_pm_per_V": 2.39, "kinetic_energy": "52% on La, 31% on Ta and 13% on N"}, {"frequency_cm-1": 207, "part_pm_per_V": 0.47, "kinetic_energy": "82% on Ca and 13% on Ta"}]}, "r_pm_per_V": {"r33": -4.88, "r23": 2.49, "r13": 2.14, "r42": 1.13, "r51": 0.94}, "electrons_parts_pm_per_V": {"r33": -1.67, "r23": 0.78, "r13": 0.57, "r42": 0.72, "r51": 0.58}, "ions_parts_pm_per_V": {"r33": -3.2, "r23": 1.71, "r13": 1.58, "r42": 0.41, "r51": 0.36}, "refractive_indices_for_light_polarised": {"along a": 2.37, "along b": 2.245, "along c": 2.338}}, "ground_state": {"method": "r²SCAN", "program": "dft", "energy_above_hull_meV_per_atom": 0, "magnetic_order": "none"}, "notes_on_the_results": {"notes": ["The electrons' response keeps r²SCAN's own gap, which is about 2.5 eV on its k-mesh, though a mesh can miss the band edges. The cell is clamped, as above its acoustic resonances, so the part that a piezoelectric strain adds is left out.", "The product n³r is largest for about the same light and field as r.", "The ratio of n³r to the clamped permittivity along the field is largest for about the same light and field as r."]}, "run_times": {"this_property": ["r²SCAN DFPT Raman tensors and χ⁽²⁾ with their ground state (16 atoms, 60 k-points, further k-points of its own for the field's response): 4.6 min on 16 vCPUs (Intel Xeon).", "r²SCAN DFPT Γ-point phonons, permittivity and Born charges with their ground state (16 atoms, 48 k-points, further k-points of its own for the field's response): 55 s on 16 vCPUs (AMD EPYC).", "Together these used 89 vCPU-minutes."]}}